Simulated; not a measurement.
{"formula": "Ca3VN3", "space_group": "Cmcm", "property": "large polarons", "method": {"name": "r²SCAN, by Fröhlich's model and Feynman's solution of it, from the band masses, the Born charges and the vibrations at Γ", "program": "dft", "known_error": "In our tests on six simple semiconductors and halides, the electrons' coupling lay within 20% of the value that follows from measurements in five (listed by Devreese, arXiv:cond-mat/0004497) and was half of it in CuCl (whose measured phonon we took from memory), and holes, edges of d or f bands and compounds of Pb, Bi or Po weren't tested."}, "notes": ["Masses are in electron masses, at the polar phonons' energy from each band edge, and α is the Fröhlich coupling. The model leaves out short-range forces, which can trap a carrier whatever its α.", "Here k is in the reciprocal vectors of the cell that is given."], "caution": "Some of these results are doubtful; see the notes after them.", "structure": {"cell": {"a": 8.489, "b": 10.33, "c": 5.053}, "sites": [["Ca", "4c", 0, 0.1082, 0.25], ["Ca", "8g", 0.2139, 0.3848, 0.25], ["V", "4c", 0, 0.6973, 0.25], ["N", "4c", 0, 0.8728, 0.25], ["N", "8g", 0.1928, 0.6241, 0.25]], "relaxed_in": "r²SCAN", "starting_structure": "a measured one from the Crystallography Open Database"}, "values": {"electron_frohlich_coupling": 1.45, "electron_polaron_binding_meV": 75, "electron_polaron_mass_m_e": 1.3, "hole_frohlich_coupling": null, "hole_polaron_binding_meV": null, "hole_polaron_mass_m_e": null, "mean_longitudinal_polar_phonon_meV": 51}, "ground_state": {"method": "r²SCAN", "program": "dft", "energy_above_hull_meV_per_atom": 0, "magnetic_order": "none"}, "notes_on_the_results": {"notes": ["ε∞ is 7.39 and ε₀ is 17.6, and 1/ε∞ − 1/ε₀, as a mean over directions, is 0.0829. The longitudinal polar modes that screen most lie between 34 and 100 meV.", "Electrons, at a point near k = (0.3, 0, 0): the conductivity mass is 1.0, and α uses ⟨√m⟩² = 1.0. Summed over the polar modes, α is 1.45, and with a mean phonon of 51 meV the length √(ħ/2mω) is 8.4 Å. The polaron is bound by 75.4 meV, and its mass is 1.3.", "Holes, at the zone-boundary point k = (0, 0, 0.5): the conductivity mass is 1.4, and α uses ⟨√m⟩² = 2.9, over 2 bands. Summed over the polar modes, α is 2.67, and with a mean phonon of 53 meV the length √(ħ/2mω) is 5.0 Å. The polaron is bound by 145 meV, and its mass is 4.4. With the band's anisotropy, the coupling is taken to add to the polaron's mass as α = 4.60 would in a round band. The bands' mixing, which is left out, would make the polaron heavier. By direction and band, the masses run from about 0.32 to 40 or more, so one mass stands for them only roughly. So heavy a carrier, with so short a length, may really be a small polaron, which this model doesn't describe. None of these numbers for the holes counts as a value, since in r²SCAN another valley, or a flat stretch of the band, lies within 0.05 eV of their edge, and the model leaves that out.", "With so narrow a calculated gap, ε∞ and a light band's mass can be far off, and the polarons' values with them.", "The remaining notes are on the crystal's structure and ground state.", "At its size, the gap in r²SCAN is typically 20 to 40% too narrow, by our tests, and can be under half the real one."]}, "run_times": {"this_property": ["r²SCAN DFPT Γ-point phonons, permittivity and Born charges with their ground state (14 atoms, 90 k-points, 768-point k-mesh for the field's response in a reduced basis): 5.9 min on 16 vCPUs (AMD EPYC).", "r²SCAN single point with band energies (14 atoms, 48 k-points, bands at 99 k-points): 7 s on 16 vCPUs (AMD EPYC).", "r²SCAN single point with band energies, 5 runs (14 atoms, 48 k-points): from 11 s (bands at 1 k-point) to 29 s (bands at 56 k-points) on 4 vCPUs (Intel Xeon), summing to 80 s.", "Together these used 1.7 vCPU-hours."]}}